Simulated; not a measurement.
{"formula": "Al2SbO6", "space_group": "P4_2/mnm", "property": "band gap", "method": {"name": "HSE06, without phonons or spin–orbit coupling", "program": "dft", "known_error": "In our tests HSE06 and r²SCAN disagreed on which magnets are half-metals, as on Co₂MnSi and Co₂FeSi, and we have no test of one spin's gap against measurement."}, "notes": ["HSE06 exaggerates a metal's splitting of the spins, and can make a half-metal of one that really has no such gap, or no moments.", "The calculation keeps the crystal's symmetry, so it could miss a gap that needs orbitals or charges to order, or atoms to pair.", "The remaining notes are on the crystal's structure and ground state.", "r²SCAN can give a metal moments that are too large, or that the real one lacks, and can choose the wrong order."], "caution": "The crystal's structure or ground state is in some doubt; see the notes after the results.", "structure": {"cell": {"a": 4.488, "c": 8.794}, "sites": [["Al", "4e", 0, 0, 0.3355], ["Sb", "2a", 0, 0, 0], ["O", "4f", 0.3102, 0.3102, 0], ["O", "8j", 0.3, 0.3, 0.3267]], "relaxed_in": "r²SCAN", "starting_structure": "a calculated one from the Alexandria database"}, "values": {"band_gap_eV": 0.0, "gap_of_one_spin_eV": 5.38, "sizes_of_the_largest_moments_within_atomic_spheres_μB": {"O": 0.2}}, "ground_state": {"method": "r²SCAN", "program": "dft", "energy_above_hull_meV_per_atom": 108, "band_gap_eV": 0.0, "band_gap_with_spin_orbit_eV": 0.0, "magnetic_order": "ferromagnetic", "kind_of_order_is_decided_in_this_method": false}, "notes_on_the_results": {"notes": ["It is a half-metal in HSE06: the majority spin has a gap of 5.38 eV, with the Fermi level about 0.4 eV above the gap's lower edge.", "In r²SCAN it isn't a half-metal.", "The remaining notes are on the crystal's structure and ground state.", "The magnetic order is undecided, since a rougher run with opposed spins, which are slight within the atomic spheres, ended near or below parallel spins and wasn't followed up.", "The crystal's carriers and moments are those of holes in its anions' p bands. A functional without exact exchange spreads such holes too far, and so can a hybrid on the same symmetric structure. A real crystal would probably trap them, on single anions or in bonds between two, and not be a magnetic metal."]}, "run_times": {"this_property": ["HSE06 single point with band energies (18 atoms, 108 k-points, bands at 8 k-points, spin-polarised): 48 s on 16 vCPUs (AMD EPYC)."]}}